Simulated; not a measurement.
{"formula": "LiV2O4", "space_group": "R-3m", "property": "orbital make-up of the electronic states", "method": {"name": "r²SCAN+U (U = 1 eV on V), with Löwdin's projections of the states", "program": "our DFT code", "known_error": "In our tests on eleven compounds of Cr to Ni, VASP's U, which acts on other orbitals than our DFT code's, gave the d states 1 to 9 points more of the valence edge, in one made the lowest empty state another band's, and moved the d states' centre up by up to 0.4 eV and the anion's p down by up to 0.6 in the five where those were compared, while another choice of orbitals often changes a share by 10 to 60% of itself."}, "notes": ["Our DFT code projects the states on free atoms' orbitals, made orthogonal by Löwdin's method, and our own script averages over energy, so counts and shares are approximate.", "A shell's centre is the mean energy of the middle 80% of its filled states, over all its element's atoms, and its marks are the means around their 10% and 90% points. Its count includes its share of the bonds, so a formally empty shell has one too.", "What a shell has below the lowest energy that is counted, as in the 2s bands of N, O and F, is left out, so its count can be short.", "Energies are from the Fermi level, and states are counted down to −12 eV. A shell may have gaps between its marks, so its centre is a mean and needn't be a level. Weight in a distant band can pull a mark far out, and the centre too.", "The U lowers the filled states of the shell that it acts on and raises the empty ones, so these figures depend on its size.", "Densities of states are of both spins, and are converged to about 5%, except beside narrow peaks and in dips. Those at the Fermi level are averaged over about 0.1 eV, so beside a steep edge they take in its tail.", "The rest of the states lies in shells that aren't named, such as most elements' outer s, or in no orbital, as between the atoms. Most metals' empty p shells aren't projected on, so their neighbours' counts and shares take in part of that weight.", "The remaining notes are on the crystal's structure and ground state.", "r²SCAN+U can choose the wrong magnetic order, or give one to a crystal that really has none.", "With a U, an order of the d orbitals can distort a crystal far more than it really does."], "caution": "The crystal's structure or ground state is in some doubt; see the notes after the results.", "structure": {"cell": {"a": 5.849, "c": 14.155}, "sites": [["Li", "6c", 0, 0, 0.3753], ["V", "3a", 0, 0, 0], ["V", "9d", 0.5, 0, 0.5], ["O", "6c", 0, 0, 0.2394], ["O", "18h", 0.1523, 0.8477, 0.0872]], "relaxed_in": "r²SCAN+U (U = 1 eV on V)", "starting_structure": "a measured one from the Crystallography Open Database"}, "values": {"filled_shells": {"V 3d": {"electrons_per_atom": 3.0, "centre_eV": -3.58, "lower_mark_eV": -6.4, "upper_mark_eV": -0.5}, "O 2p": {"electrons_per_atom": 5.0, "centre_eV": -4.66, "lower_mark_eV": -6.3, "upper_mark_eV": -2.9}}, "states_at_the_fermi_level_per_eV_per_atom": 0.071, "mean_states_per_eV_per_atom_in_ranges_from_the_fermi_level": {"−1.5 to 0 eV": 0.29, "−0.3 to 0 eV": 0.14, "0 to 0.3 eV": 0.16, "0 to 1.5 eV": 0.35}, "shares_at_the_fermi_level_percent": {"V 3d": 77, "O 2p": 21, "the rest": 2}, "states_at_the_fermi_level_per_eV_per_atom_of_its_element": {"V 3d": 0.19, "O 2p": 0.026}}, "ground_state": {"method": "r²SCAN+U", "program": "our DFT code", "energy_above_hull_meV_per_atom": 25, "magnetic_order": "ferromagnetic"}, "notes_on_the_results": {"notes": ["Within 1.5 eV of the Fermi level the density of states, per eV and atom and averaged over about 0.1 eV, is highest (0.68) at +0.90 eV. It stays above half of that from +0.58 to +1.13 eV. Within 1.5 eV of the Fermi level it is lowest (0.006) at the lower end of that range.", "The remaining notes are on the crystal's structure and ground state.", "The crystal's structure is within 0.1 Å of space group Fd-3m.", "The crystal's relaxation began in space group Fd-3m with 14 atoms in the primitive cell, and didn't keep that symmetry.", "The V ions lie on a symmetry axis and, by a rough count from the net moment, may have their d level partly filled, and no run started from a Jahn–Teller distortion that alternates from ion to ion. So r²SCAN+U could have missed a gap that needs such a distortion, or an order of the orbitals or charges.", "The electrons with a U may settle in several states, and this is the lowest that a search found in this cell.", "The crystal comes out as a metal with its U, which suits insulators: a U favours moments, and an order of charges or orbitals that would open a gap can be missed."]}, "run_times": {"this_property": ["Our DFT code, r²SCAN+U single point with density of states (14 atoms, 8×8×8 k-mesh, 14×14×14 k-mesh for the density of states, spin-polarised): 43 s on 16 vCPUs (AMD EPYC)."]}}